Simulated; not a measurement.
{"formula": "Zr2Ti3Nb2", "space_group": "C2/m", "property": "magnetic moments under pressure", "method": {"name": "r²SCAN, from cells of slightly less and more volume with the shape and atoms relaxed, at 0 K", "program": "dft", "known_error": "In our tests of r²SCAN on three strongly magnetic metals, the net moment's fall with pressure was within 12% of the measured one in two of them, but three times too small in YFe₂, and in 29 crystals whose d ln m/d ln V was 1 or more, another meta-GGA found no magnetic order in half, and typically differed by a factor of two in the rest."}, "notes": ["The remaining notes are on the crystal's structure and ground state.", "r²SCAN can give a metal moments that are too large, or that the real one lacks, and can choose the wrong order."], "caution": "Some of these results are doubtful; see the notes after them.", "structure": {"cell": {"a": 8.604, "b": 4.72, "c": 7.041, "beta": 110.16}, "sites": [["Zr", "4i", 0.4, 0, 0.2673], ["Ti", "2a", 0, 0, 0], ["Ti", "4i", 0.1298, 0, 0.4235], ["Nb", "4i", 0.3, 0, 0.8292]], "relaxed_in": "r²SCAN", "starting_structure": "a calculated one from the Alexandria database"}, "values": {"log_moment_slope_with_log_volume": null, "hydrostatic_bulk_modulus_GPa": null}, "ground_state": {"method": "r²SCAN", "program": "dft", "energy_above_hull_meV_per_atom": 110, "magnetic_order": "ferromagnetic"}, "notes_on_the_results": {"notes": ["Under pressure the cell's shape doesn't follow smoothly, so the numbers that follow may be far off, and don't count as results. With 2% less and more volume (steps of 0.02 in ln V), and the shape and atoms relaxed, in the same magnetic order, the pressure changes by +2.27 and −2.05 GPa, which is a bulk modulus of 108 GPa. Each 1% of volume changes a by 0.33%, b by 0.37% and c by 0.33%, and the angles too. The integral of the spin density's size, which is 0.51 μB per atom, changes by −8.81% when squeezed and by +11.39% when stretched, so d ln m/d ln V is 5.05. The net moment changes by −0.024 and +0.052 μB per formula unit."]}, "run_times": {"this_property": ["r²SCAN relaxation in a fixed cell, 9 runs (7 atoms, 756 k-points, spin-polarised): from 41 s (2 steps) to 3.0 min (5 steps) on 16 vCPUs (Intel Xeon), summing to 15 min."]}}